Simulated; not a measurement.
{"formula": "Mg3IrAl3Ge2", "space_group": "P-62m", "property": "Mössbauer parameters", "of": {"nucleus": "193Ir"}, "method": {"name": "r²SCAN", "program": "dft", "known_error": "These runs use's own PAW data, which differ from the ground state's."}, "notes": ["Spin–orbit coupling is left out, which can move the gradients at and beside Ir. In our tests it moved some heavy elements' by next to nothing, and Bi's in Bi₂Se₃ by over half."], "structure": {"cell": {"a": 6.751, "c": 3.968}, "sites": [["Mg", "3f", 0.4004, 0, 0], ["Ir", "1a", 0, 0, 0], ["Al", "3g", 0.7595, 0, 0.5], ["Ge", "2d", "1/3", "2/3", 0.5]], "relaxed_in": "r²SCAN", "starting_structure": "a calculated one from the Alexandria database"}, "values": {"sites": {"Ir": {"isomer_shift_mm_per_s": 1.02, "quadrupole_splitting_mm_per_s": 1.44, "Vzz_1e21_V_per_m2": 9.36, "asymmetry": 0, "Vzz_axis": "along c"}}}, "ground_state": {"method": "r²SCAN", "program": "dft", "energy_above_hull_meV_per_atom": 70, "magnetic_order": "none"}, "notes_on_the_results": {"notes": ["The parameters are for atoms at rest. Velocities are for the γ ray of 73 keV. The splitting has the sign of eQVzz, for the ground level's tabulated quadrupole moment Q of +751 mb (Stone, IAEA, INDC(NDS)-0833, 2021).", "At Ir, a coarser mesh of k-points changes the quadrupole splitting by 0.12 mm/s.", "By Löwdin's projections in the DFT code, Ir's d orbitals hold 8.43 electrons, and dxy + dx²−y² − (dxz + dyz)/2 − dz² is +0.14, with z along the axis of Vzz. These counts move charge from anions to cations, so they compare only between sites with like neighbours, and to about 0.03 electron. A positive imbalance makes Vzz more positive, but uneven p orbitals, which aren't counted, often outweigh it.", "The isomer shift is against Ir metal, from the density at the nucleus by a straight line that is fitted to the measured shifts of 7 sites. So few sites make the known error itself unsure, and five of them are complex ions, which we calculated in salts of our own choice."]}, "run_times": {"this_property": ["r²SCAN single point with electric field gradients (9 atoms, 3,024 k-points): 77 s on 4 vCPUs (Intel Xeon).", "r²SCAN single point with electric field gradients on a coarser k-mesh as a check (9 atoms, 1,600 k-points): 37 s on 4 vCPUs (Intel Xeon).", "r²SCAN single point (9 atoms, 832 k-points): 25 s on 4 vCPUs (AMD EPYC).", "Together these used 9.3 vCPU-minutes."]}}